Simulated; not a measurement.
{"formula": "HfTaAl2", "space_group": "P4/mmm", "property": "orbital make-up of the electronic states", "method": {"name": "r²SCAN, with Löwdin's projections of the states", "program": "our DFT code", "known_error": "In our tests on 61 crystals, our DFT code and VASP agreed within 0.05 eV on a centre and 1 point on a share nine times in ten, but another choice of orbitals often changes a share by 10 to 60% of itself, and typically moves a centre by 0.1 eV, or by 0.3 for an early metal's d and 0.7 for a metal's p."}, "notes": ["Our DFT code projects the states on free atoms' orbitals, made orthogonal by Löwdin's method, and our own script averages over energy, so counts and shares are approximate.", "A shell's centre is the mean energy of the middle 80% of its filled states, over all its element's atoms, and its marks are the means around their 10% and 90% points. Its count includes its share of the bonds, so a formally empty shell has one too.", "Energies are from the Fermi level, and states are counted down to −17 eV. A shell may have gaps between its marks, so its centre is a mean and needn't be a level. Weight in a distant band can pull a mark far out, and the centre too.", "Densities of states are of both spins, and are converged to about 5%, except beside narrow peaks and in dips. Those at the Fermi level are averaged over about 0.1 eV, so beside a steep edge they take in its tail.", "The rest of the states lies in shells that aren't named, such as most elements' outer s, or in no orbital, as between the atoms. Most metals' empty p shells aren't projected on, so their neighbours' counts and shares take in part of that weight.", "These states are calculated without spin–orbit coupling, which would split Hf 5d and Ta 5d."], "structure": {"cell": {"a": 4.11, "c": 4.143}, "sites": [["Hf", "1a", 0, 0, 0], ["Ta", "1c", 0.5, 0.5, 0], ["Al", "2e", 0, 0.5, 0.5]], "relaxed_in": "r²SCAN", "starting_structure": "a calculated one from the Alexandria database"}, "values": {"filled_shells": {"Hf 5d": {"electrons_per_atom": 3.3, "centre_eV": -2.2, "lower_mark_eV": -5.3, "upper_mark_eV": -0.4}, "Ta 5d": {"electrons_per_atom": 4.1, "centre_eV": -2.03, "lower_mark_eV": -4.8, "upper_mark_eV": -0.4}, "Al 3p": {"electrons_per_atom": 2.2, "centre_eV": -3.28, "lower_mark_eV": -6.9, "upper_mark_eV": -0.9}}, "states_at_the_fermi_level_per_eV_per_atom": 0.52, "mean_states_per_eV_per_atom_in_ranges_from_the_fermi_level": {"−1.5 to 0 eV": 0.68, "−0.3 to 0 eV": 0.56, "0 to 0.3 eV": 0.5, "0 to 1.5 eV": 0.5}, "shares_at_the_fermi_level_percent": {"Ta 5d": 41, "Hf 5d": 32, "Al 3p": 15, "the rest": 12}, "states_at_the_fermi_level_per_eV_per_atom_of_its_element": {"Hf 5d": 0.67, "Ta 5d": 0.86, "Al 3p": 0.16}}, "ground_state": {"method": "r²SCAN", "program": "our DFT code", "energy_above_hull_meV_per_atom": 106, "magnetic_order": "none"}, "notes_on_the_results": {"notes": ["Within 1.5 eV of the Fermi level the density of states, per eV and atom and averaged over about 0.1 eV, is highest (0.78) at +1.40 eV. Within 1.5 eV of the Fermi level it is lowest (0.31) at +0.45 eV."]}, "run_times": {"this_property": ["Our DFT code, r²SCAN single point with density of states (4 atoms, 9×9×9 k-mesh, 16×16×16 k-mesh for the density of states): 31 s on 4 vCPUs (Intel Xeon)."]}}